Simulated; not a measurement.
{"formula": "KMnBi", "space_group": "P4/nmm", "property": "effective masses", "method": {"name": "r²SCAN+rVV10 without spin–orbit coupling or phonons, as the bare bands' conductivity masses, averaged over each edge's carriers at 300 K", "program": "The DFT code and BoltzTraP2 26.3.1", "known_error": "We have no test on magnets, whose masses depend strongly on the functional."}, "notes": ["A carrier's mass is the harmonic mean over directions.", "The distance to the next band is the least at one k-point, among the states within 0.1 eV of the edge.", "Spin–orbit coupling on its heavy atoms can change the masses markedly.", "Spin–orbit coupling splits a degenerate valence top, and can make the holes' density-of-states mass lighter.", "The moments are held in their order, which a real crystal may have lost at 300 K. Another order, even of nearly the same energy, can halve or double a heavy mass.", "Values are capped at 50 mₑ. A heavier mass is only rough, and the interpolation's noise can make it far too light.", "The remaining notes are on the crystal's structure and ground state.", "The ground state's two gaps alone don't show whether spin–orbit coupling has inverted the bands.", "Without spin–orbit coupling, the gap in r²SCAN+rVV10 of a compound of Pb, Bi or Po can be far wider than the real one, as it is in PbTe and Bi₂Te₃.", "With spin–orbit coupling a gap in r²SCAN+rVV10 is usually too narrow, unless the bands are inverted, so it needn't be nearer the real one than the gap without.", "r²SCAN+rVV10 can choose the wrong magnetic order, or give one to a crystal that really has none."], "values": {"electron_mass_mₑ": 0.17, "electron_masses_by_direction_mₑ": {"in the ab plane": 0.16, "along c": 0.21}, "electron_density_of_states_mass_mₑ": 0.16, "effective_density_of_conduction_states_at_300_K_per_cm3": 1.6e+18, "conduction_bottom_at": "Γ", "distance_to_the_next_conduction_band_of_its_spin_eV": 0.5, "hole_mass_mₑ": 0.67, "hole_masses_by_direction_mₑ": {"in the ab plane": 0.45, "along c": "over 50"}, "hole_density_of_states_mass_mₑ": 3.7, "effective_density_of_valence_states_at_300_K_per_cm3": 1.8e+20, "valence_top_at": "Z", "distance_to_the_next_valence_band_of_its_spin_eV": 0.0}, "structure": {"origin_choice": 2, "cell": {"a": 4.718, "c": 8.254}, "sites": [["K", "2c", 0.25, 0.25, 0.346], ["Mn", "2a", 0.75, 0.25, 0], ["Bi", "2c", 0.25, 0.25, 0.8011]], "relaxed_in": "r²SCAN+rVV10", "starting_structure": "a calculated one from the Materials Project"}, "ground_state": {"method": "r²SCAN+rVV10", "program": "dft", "energy_above_hull_meV_per_atom": 0, "magnetic_order": "antiferromagnetic"}, "notes_on_the_results": {"notes": ["The valence band comes within 0.02 eV of its top at Γ too.", "Holes, whose edge lies at Z: 0.45 mₑ in the ab plane and 200 along c, with a harmonic mean of 0.67. Their band comes within 0.02 eV of that edge at Γ, where the gap counts as direct. Their density-of-states mass, with all bands and valleys, is 3.66 mₑ. Two bands of one spin meet at the edge, to within 5 meV."]}, "run_times": {"this_property": ["r²SCAN+rVV10 single point with band energies, 2 runs (6 atoms, 192 k-points, spin-polarised): 14 s (bands at 1 k-point) and 21 s (bands at 40 k-points) on 4 vCPUs (AMD EPYC).", "r²SCAN+rVV10 single point with band energies, 5 runs (6 atoms, 192 k-points, spin-polarised): from 14 s (bands at 143 k-points) to 23 s (bands at 320 k-points) on 16 vCPUs (AMD EPYC), summing to 89 s.", "BoltzTraP2, band interpolation and Boltzmann transport (6 atoms, 10 bands, 623 irreducible k-points): 24 s on 4 vCPUs (AMD EPYC).", "Together these used 28 vCPU-minutes."]}}